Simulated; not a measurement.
{"formula": "CaMg2PtAl3Ge2", "space_group": "Amm2", "property": "plasma frequency and Fermi velocity", "method": {"name": "r²SCAN", "program": "The DFT code and BoltzTraP2 26.3.1", "known_error": "In our tests on 28 metals, its plasma frequencies missed the measured ones by 13% in the median and were mostly too high, most of all in the magnets Fe and FeSn, at 1.7 and 2.6 times the measured."}, "notes": ["BoltzTraP2 interpolated the bands from 215 irreducible k-points. The sums over the Fermi surface are at 300 K, without spin–orbit coupling. The plasma frequency is Drude's, unscreened. All electrons are taken to have one mean free path λ, which isn't calculated. Correlations that make electrons heavier are left out."], "structure": {"cell": {"a": 4.125, "b": 11.869, "c": 6.744}, "sites": [["Ca", "2a", 0, 0, 0], ["Mg", "4d", 0, 0.2036, 0.3747], ["Pt", "2a", 0, 0, 0.5581], ["Al", "2b", 0.5, 0, 0.335], ["Al", "4e", 0.5, 0.1194, 0.6892], ["Ge", "4e", 0.5, 0.1733, 0.0705]], "relaxed_in": "r²SCAN", "starting_structure": "a calculated one from the Open Quantum Materials Database"}, "values": {"plasma_frequency_eV": 3.76, "rms_fermi_velocity_1e5_m_per_s": 6.32, "resistivity_times_mean_free_path_1e-16_ohm_m2": 24.3, "lowest_plasma_frequency_eV": 3.23, "highest_plasma_frequency_eV": 4.29, "resistivity_times_mean_free_path_along_best_axis_1e-16_ohm_m2": 19.3, "resistivity_times_mean_free_path_along_worst_axis_1e-16_ohm_m2": 31.0}, "ground_state": {"method": "r²SCAN", "program": "dft", "energy_above_hull_meV_per_atom": 39, "magnetic_order": "none"}, "notes_on_the_results": {"notes": ["The plasma frequency is 4.29 eV along a, 3.70 along c and 3.23 along b, with a root mean square of 3.76. On their own k-mesh, these sums have 0.25 states per eV and atom at the Fermi level.", "The resistivity times λ is 19.3 × 10⁻¹⁶ Ω m² along a, 25.5 along c and 31.0 along b, with a harmonic mean of 24.3."]}, "run_times": {"this_property": ["r²SCAN single point with band energies (9 atoms, 288 k-points, bands at 96 k-points): 26 s on 4 vCPUs (AMD EPYC).", "r²SCAN single point with band energies, 2 runs (9 atoms, 288 k-points): 10 s (bands at 215 k-points) and 13 s (bands at 320 k-points) on 16 vCPUs (AMD EPYC).", "BoltzTraP2, band interpolation and Boltzmann transport, 2 runs (9 atoms, 5 bands): 6 s (96 irreducible k-points) and 7 s (215 irreducible k-points) on 4 vCPUs (AMD EPYC).", "Together these used 8.7 vCPU-minutes."]}}